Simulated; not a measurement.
{"material": "amorphous SiO₂/largely crystalline HfO₂ with an oxide layer of 50% Po and 50% Y, at 3.6×10¹⁴ cations/cm²", "family": "thinner and thicker dipole layers between amorphous silica and largely crystalline hafnia", "design": {"dopant": "Y", "codopant": "Po", "share": 50, "cations": 4}, "added_cations_1e14_per_cm2": {"Po": 1.81, "Y": 1.81}, "method": "Learned potentials made this structure. NEP89 quenched the two films, and PET-MAD relaxed them, and then, with every mass set to 25 u, melted the middle of the stack at 5000 K, held it at 3200 K for 4.5 ps, cooled it to 1400 K in 9 ps and then to 100 K, and relaxed it. r²SCAN at 500 eV (PAW, Γ point, dipole correction) then relaxed it for up to 12 steps, towards 0.12 eV/Å. Atoms tagged 0 stayed where the potentials put them, and those tagged 2 moved as one body. The undoped stacks' and crystalline oxides' values were calculated beforehand in the DFT code, with the same PAW files. A threshold shift is the vacuum step of a blank, which is the same stack with a layer of HfO₂, less this stack's. The blank's layer has as many cations as this one. What HSE06 adds to the blank is taken from a blank with eight. No cell was tested for whether bonds still join the silica to the hafnia.", "check_against_measurements": "At this dose the method failed its check. With La, Al and Y, mean shifts from the blank were 0.165 V off, where predicting no shift gives 0.166, though the three came out in the measured order. From the stack with no layer, which wasn't the check's zero, they were 0.05 V off. The measured values were interpolated or scaled from other doses, and the other elements and quantities are unchecked at this one. No measured shift was compared for Po. Measured with Y alone, in other stacks: −0.14 V for 0.1 nm of its oxide, and −0.22 V for 0.7 nm (Zheng et al., IEEE Transactions on Electron Devices, 2022).", "limits": "There is no silicon channel, gate metal or fixed charge, and the layer was put at the interface by hand. The potentials have no explicit long-range electrostatics. PET-MAD's energies favour large dipoles more than r²SCAN's do, so it probably exaggerates differences between layers. The slab's free faces can set its gap. The melt's height is fixed by an assumed volume for each oxide, which the added thickness mostly repeats.", "note": "This is one small glass. Its step scatters from glass to glass by 0.6 to 1.2 V, depending on the layer, so only the mean of many is a prediction. A state's shares are as the DFT code divides it among the atoms, and another division would give other shares.", "zero_of_the_shifts": "The blank only adds HfO₂ to HfO₂, which should shift nothing, yet its vacuum step lies 0.21 ± 0.05 V from that of the stack with no layer, for an unknown cause. So the zero of these shifts is unsure by about that much, and those from the blank were mostly more negative than the measured ones.", "threshold_shift_of_all_cells_V": {"mean": -0.517, "standard_error": 0.073, "cells": 127, "mean_from_the_stack_with_no_layer": -0.297}, "r2SCAN": {"vacuum_step_hafnia_less_silica_eV": -1.21, "slab_gap_eV": 4.251, "highest_filled_state_shares": {"O": 0.95, "Si": 0.0, "Hf": 0.05, "Y": 0.0, "Po": 0.0}, "lowest_empty_state_shares": {"O": 0.49, "Si": 0.01, "Hf": 0.21, "Y": 0.01, "Po": 0.29}, "threshold_shift_V": -0.389, "largest_force_left_eV_per_angstrom": 0.104, "dopants": {"Po": {"effective_coordination_number": 3.61, "oxygen_bond_angstrom": 2.071, "share_of_its_oxygens_on_Si": 0.43, "share_of_its_oxygens_on_Hf": 0.29}, "Y": {"effective_coordination_number": 4.85, "oxygen_bond_angstrom": 2.243, "share_of_its_oxygens_on_Si": 0.73, "share_of_its_oxygens_on_Hf": 0.27}}, "Si_O_Si_bridges": 44, "oxygens_on_one_Si": 9, "O_O_bonds": 0}, "structure_from_the_learned_potentials": {"cell_angstrom": [10.5, 10.5, 28.0], "elements": "O O Si O O Si O Si Si O O O Si O O O O O O O O O O Si O O O O O Si Si O Si Si O O O O Si O O O O Si Si O Si Si Si O O Si Si O Si O O O Si O O O Si O Si O O Si O O O Si O O Hf O O O Hf O Hf O O O O O O Hf O O Hf O O O O O Hf O Hf O Hf O Hf O Hf Hf O Hf Hf Hf O Hf O O Hf O O Hf O Hf O Hf O O O O O O O O Hf Hf O Hf O O O O Hf O Hf O O O Y Po O O O Po O O O O Y", "tags": "10111001000001111011110001100110010111100010001010000010110100100001101012122121121112211211112112221122221222212121212211221221111211122221121211111111111", "positions_angstrom": [[6.565, 6.918, 11.016], [4.267, 9.809, 8.761], [4.838, 1.202, 10.969], [5.067, 2.527, 11.937], [10.48, 4.16, 11.121], [1.011, 0.326, 6.714], [6.202, 9.382, 6.841], [9.482, 7.848, 12.878], [4.406, 6.244, 7.183], [1.91, 1.123, 5.612], [3.037, 5.492, 7.573], [6.726, 3.792, 5.153], [10.164, 8.204, 6.601], [1.093, 6.407, 9.949], [9.43, 8.22, 14.522], [2.309, 10.382, 13.06], [6.708, 4.631, 12.605], [7.624, 4.59, 7.571], [1.968, 9.627, 10.442], [0.212, 9.078, 12.547], [6.206, 1.216, 10.029], [3.459, 1.231, 10.085], [8.337, 10.475, 7.831], [10.288, 6.881, 9.143], [7.386, 8.302, 8.88], [1.932, 3.972, 9.331], [8.447, 8.616, 11.701], [5.408, 3.419, 7.435], [9.9, 5.67, 8.137], [1.759, 9.262, 12.012], [6.741, 6.284, 12.496], [10.489, 1.35, 7.419], [3.357, 1.663, 6.139], [1.285, 4.853, 10.524], [8.288, 2.269, 6.5], [6.719, 2.474, 14.121], [2.267, 5.174, 11.812], [7.516, 6.265, 16.423], [7.807, 7.81, 10.409], [9.252, 4.658, 5.649], [2.946, 2.609, 7.42], [0.332, 9.541, 5.988], [8.306, 6.497, 12.958], [2.288, 4.052, 7.748], [7.985, 3.82, 6.181], [8.599, 2.178, 9.135], [7.351, 2.364, 10.135], [4.647, 9.438, 7.22], [2.842, 10.398, 9.305], [0.233, 6.815, 5.966], [1.908, 10.267, 7.938], [6.268, 4.406, 8.424], [8.918, 1.454, 7.738], [4.84, 5.424, 5.817], [2.67, 7.182, 15.396], [10.433, 8.205, 8.215], [2.493, 7.815, 12.236], [6.595, 3.791, 9.849], [7.622, 9.087, 7.495], [9.056, 6.822, 10.16], [4.16, 0.255, 6.367], [5.475, 5.844, 8.391], [6.442, 2.996, 12.664], [4.175, 7.852, 6.973], [10.364, 5.351, 6.604], [8.543, 8.26, 6.442], [1.026, 4.237, 6.747], [1.84, 6.416, 12.755], [5.732, 6.822, 13.589], [4.233, 2.712, 5.223], [7.77, 2.552, 11.713], [5.255, 3.833, 5.838], [5.676, 2.404, 17.189], [6.647, 0.793, 22.787], [6.912, 2.421, 18.786], [6.65, 4.293, 22.797], [1.396, 0.791, 22.787], [5.453, 0.778, 19.177], [2.691, 9.534, 22.418], [4.293, 7.565, 15.636], [6.859, 6.054, 18.644], [9.417, 2.541, 21.028], [5.578, 7.801, 19.238], [0.63, 0.813, 19.133], [4.724, 4.475, 15.629], [9.088, 7.793, 22.839], [6.695, 6.04, 20.835], [5.725, 6.105, 15.478], [4.23, 0.628, 15.254], [6.692, 9.543, 20.83], [1.31, 6.142, 18.66], [0.2, 2.864, 17.035], [2.645, 7.742, 19.153], [2.419, 6.709, 16.917], [6.696, 2.55, 20.833], [6.523, 9.951, 14.054], [9.468, 4.361, 16.793], [1.444, 6.037, 20.835], [2.694, 2.537, 22.421], [6.648, 7.794, 22.788], [7.006, 9.553, 18.613], [7.904, 9.458, 16.652], [7.943, 9.54, 22.413], [4.164, 9.536, 21.028], [0.03, 0.791, 21.313], [7.944, 2.539, 22.417], [9.262, 4.211, 14.897], [7.944, 6.04, 22.42], [2.692, 6.035, 22.422], [0.029, 7.79, 21.314], [3.837, 7.787, 22.845], [4.376, 0.717, 17.272], [3.842, 4.285, 22.847], [9.234, 0.759, 14.516], [5.278, 7.787, 21.317], [7.912, 4.183, 18.164], [4.166, 6.038, 21.034], [1.324, 2.727, 18.633], [1.396, 7.787, 22.79], [0.033, 4.29, 21.318], [0.182, 4.385, 19.208], [1.222, 9.422, 18.668], [9.088, 0.788, 22.838], [9.415, 9.541, 21.022], [5.133, 6.076, 17.548], [3.836, 0.782, 22.84], [1.446, 2.547, 20.834], [3.092, 2.223, 17.701], [5.538, 4.204, 19.188], [2.612, 4.527, 18.478], [4.078, 7.957, 17.832], [5.283, 4.29, 21.321], [0.178, 6.555, 12.788], [4.312, 3.994, 17.533], [0.137, 7.782, 19.233], [4.169, 2.54, 21.034], [1.442, 9.538, 20.831], [9.092, 4.288, 22.841], [5.278, 0.788, 21.315], [10.303, 6.143, 17.109], [9.093, 7.876, 16.617], [1.399, 4.29, 22.796], [8.003, 0.818, 18.617], [9.416, 6.04, 21.031], [9.253, 4.464, 12.815], [7.427, 0.764, 15.291], [0.151, 9.171, 16.915], [8.038, 7.717, 18.519], [5.453, 9.459, 17.312], [4.421, 9.704, 13.818], [2.065, 8.57, 14.974], [2.941, 9.806, 17.672], [4.857, 10.381, 11.894], [2.393, 6.07, 14.253], [0.467, 9.96, 14.733]]}, "structure_after_r2SCAN": {"cell_angstrom": [10.5, 10.5, 28.0], "elements": "O O Si O O Si O Si Si O O O Si O O O O O O O O O O Si O O O O O Si Si O Si Si O O O O Si O O O O Si Si O Si Si Si O O Si Si O Si O O O Si O O O Si O Si O O Si O O O Si O O Hf O O O Hf O Hf O O O O O O Hf O O Hf O O O O O Hf O Hf O Hf O Hf O Hf Hf O Hf Hf Hf O Hf O O Hf O O Hf O Hf O Hf O O O O O O O O Hf Hf O Hf O O O O Hf O Hf O O O Y Po O O O Po O O O O Y", "tags": "10111001000001111011110001100110010111100010001010000010110100100001101012122121121112211211112112221122221222212121212211221221111211122221121211111111111", "positions_angstrom": [[6.531, 6.926, 10.933], [4.267, 9.809, 8.761], [4.797, 1.286, 10.893], [5.002, 2.635, 11.82], [10.445, 4.191, 11.093], [1.011, 0.326, 6.714], [6.202, 9.382, 6.841], [9.379, 7.942, 12.832], [4.406, 6.244, 7.183], [1.91, 1.123, 5.612], [3.037, 5.492, 7.573], [6.726, 3.792, 5.153], [10.164, 8.204, 6.601], [1.104, 6.416, 9.922], [9.308, 8.371, 14.451], [2.18, 10.498, 12.97], [6.647, 4.714, 12.538], [7.624, 4.59, 7.571], [1.928, 9.685, 10.397], [0.106, 9.155, 12.449], [6.186, 1.253, 9.985], [3.432, 1.294, 9.99], [8.337, 10.475, 7.831], [10.288, 6.881, 9.143], [7.386, 8.302, 8.88], [1.937, 3.977, 9.335], [8.344, 8.688, 11.656], [5.408, 3.419, 7.435], [9.9, 5.67, 8.137], [1.659, 9.346, 11.955], [6.652, 6.359, 12.438], [10.489, 1.35, 7.419], [3.357, 1.663, 6.139], [1.265, 4.863, 10.512], [8.288, 2.269, 6.5], [6.524, 2.577, 14.076], [2.205, 5.232, 11.815], [7.375, 6.481, 16.335], [7.786, 7.82, 10.383], [9.252, 4.658, 5.649], [2.946, 2.609, 7.42], [0.332, 9.541, 5.988], [8.201, 6.598, 12.939], [2.288, 4.052, 7.748], [7.985, 3.82, 6.181], [8.599, 2.178, 9.135], [7.349, 2.378, 10.132], [4.647, 9.438, 7.22], [2.841, 10.422, 9.282], [0.233, 6.815, 5.966], [1.908, 10.267, 7.938], [6.268, 4.406, 8.424], [8.918, 1.454, 7.738], [4.84, 5.424, 5.817], [2.524, 7.351, 15.297], [10.433, 8.205, 8.215], [2.396, 7.9, 12.188], [6.617, 3.815, 9.845], [7.622, 9.087, 7.495], [9.071, 6.856, 10.18], [4.16, 0.255, 6.367], [5.475, 5.844, 8.391], [6.351, 3.088, 12.604], [4.175, 7.852, 6.973], [10.364, 5.351, 6.604], [8.543, 8.26, 6.442], [1.026, 4.237, 6.747], [1.735, 6.503, 12.697], [5.602, 6.938, 13.469], [4.233, 2.712, 5.223], [7.711, 2.589, 11.719], [5.255, 3.833, 5.838], [5.456, 2.652, 17.045], [6.421, 1.047, 22.643], [6.675, 2.666, 18.651], [6.424, 4.547, 22.653], [1.17, 1.045, 22.644], [5.217, 1.036, 19.035], [2.466, 9.788, 22.275], [4.139, 7.786, 15.496], [6.667, 6.29, 18.529], [9.191, 2.795, 20.884], [5.368, 8.069, 19.099], [0.424, 1.06, 18.996], [4.543, 4.722, 15.501], [8.863, 8.047, 22.696], [6.469, 6.294, 20.692], [5.583, 6.318, 15.381], [4.029, 0.823, 15.111], [6.466, 9.797, 20.686], [1.123, 6.38, 18.533], [-0.014, 3.076, 16.919], [2.446, 8.001, 19.015], [2.29, 6.896, 16.818], [6.47, 2.803, 20.69], [6.375, 10.069, 14.061], [9.271, 4.591, 16.726], [1.218, 6.291, 20.692], [2.468, 2.791, 22.277], [6.422, 8.048, 22.645], [6.796, 9.787, 18.492], [7.756, 9.672, 16.57], [7.717, 9.794, 22.27], [3.938, 9.79, 20.884], [-0.196, 1.045, 21.17], [7.718, 2.793, 22.274], [9.06, 4.368, 14.836], [7.718, 6.294, 22.277], [2.467, 6.289, 22.279], [-0.197, 8.044, 21.171], [3.611, 8.041, 22.702], [4.166, 0.974, 17.119], [3.616, 4.539, 22.704], [9.068, 0.891, 14.358], [5.052, 8.041, 21.174], [7.698, 4.419, 18.076], [3.94, 6.291, 20.891], [1.122, 2.967, 18.5], [1.17, 8.041, 22.647], [-0.193, 4.544, 21.174], [-0.04, 4.636, 19.051], [1.033, 9.679, 18.532], [8.862, 1.041, 22.695], [9.189, 9.795, 20.878], [4.964, 6.325, 17.421], [3.61, 1.036, 22.697], [1.22, 2.801, 20.69], [2.866, 2.473, 17.522], [5.302, 4.442, 19.046], [2.409, 4.754, 18.387], [3.888, 8.218, 17.705], [5.057, 4.543, 21.178], [0.074, 6.643, 12.73], [4.088, 4.239, 17.394], [-0.072, 8.034, 19.066], [3.943, 2.794, 20.89], [1.216, 9.792, 20.688], [8.866, 4.542, 22.697], [5.052, 1.041, 21.172], [10.154, 6.366, 16.965], [8.961, 8.094, 16.556], [1.173, 4.544, 22.652], [7.767, 1.07, 18.459], [9.19, 6.294, 20.888], [9.171, 4.566, 12.754], [7.318, 0.912, 15.222], [-0.003, 9.426, 16.769], [7.834, 7.95, 18.427], [5.275, 9.723, 17.153], [4.3, 9.861, 13.758], [1.885, 8.714, 14.866], [2.753, 10.059, 17.542], [4.772, 10.497, 11.851], [2.258, 6.191, 14.209], [0.338, 10.158, 14.594]]}, "run_times": ["melt and quench of 2 cells with the learned potential PET-MAD, 64 runs (155 atoms): 2,011 to 4,575 s each on 4 vCPUs (AMD EPYC, Intel Xeon).", "r²SCAN relaxation, 128 runs (155 atoms): 317 to 1,698 s each on 16 vCPUs (AMD EPYC, Intel Xeon).", "HSE06 single point, 4 runs (155 atoms): 602 to 861 s each on 16 vCPUs (AMD EPYC)."]}